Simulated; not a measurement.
{"series": "Guests making the same hops into vacancies of amorphous Cu₅₀Zr₅₀, in which only the guest changes", "guest": "Zr", "host": "amorphous Cu₅₀Zr₅₀", "what": "One Zr atom on a site of Cu or Zr, hopping into a vacancy of that site's element beside it. A real glass needn't diffuse by vacancies, which can close up, above all when it's warm.", "method": "Plane-wave PAW DFT in our DFT code, in neutral cells at the host's own lattice, with a Gaussian smearing of 0.1 eV and no vibrational terms. r²SCAN relaxed the atoms to about 0.025 eV/Å, and ran climbing-image elastic bands to 0.06, at the one k-point (¼, ¼, ¼) and without the program's default test that a top has only one unstable direction. Its energies are single points with a search for lower electronic states, on a shifted 2×2×2 mesh, with a smooth cutoff centred on 510 eV, and are extrapolated to no smearing. PBEsol and RPBE have the same structures, scaled to the host's volume in that functional, with no relaxation or search of their own, so a very low barrier can come out negative. They start from r²SCAN's state, or for a foreign guest from V to Ni afresh, with a moment on it.", "search": "The learned potential PET-MAD-S 1.6 tried 96 random vacancies, each with up to three of its nearest like atoms. 54 stayed open at both ends of a hop with a barrier, and each took its easiest such hop. r²SCAN ran 12 of them for the host's own atom, and these are among those that it confirmed. So they aren't a fair sample of all its sites, and probably favour that atom over a guest. A guest starts from that atom's band. The potential also relaxed three bowed paths for it, and r²SCAN ran the lowest that went another way, if that was about as low. Other neighbours' hops, and the vacancy's way back round the guest, weren't tried.", "definitions": "The substitution energy is that of exchanging a host atom for the guest, with both elements as reservoirs. It and the binding count from any lower state to which the host relaxed once its atom was put back (host_settled_by_eV). A vacancy's formation energy is against its own element too. The binding is positive where the guest makes the vacancy cheaper to form. The barrier is the path's top over its start. The activation over the host's own atom is the guest's barrier, less that atom's on the same hop and less the binding. An element's reference is its crystal, relaxed in each functional: hexagonal close-packed Zr; face-centred cubic Cu. A rate is (kT/h) exp(−barrier/kT), with that prefactor assumed, for a guest that is already at the start. It ignores the hop back, and so is no rate of diffusion. Neighbours lie within 0.45 Å of the sum of the two covalent radii. Charges and volumes are Bader's, and are null where the program warned of unstable basins at or beside the guest, and for Be, whose charges proved erratic. Moments are Hirshfeld's, and in a host that is otherwise no magnet a small one on the cell alone may be an artefact. atoms_near lists those within 3.6 Å of the guest, by their x, y and z from it in Å. band is at the one k-point, and gives each image's distance of the guest from its start in Å, and its energy in eV. Of the other bands, an unfinished one was usually stopped as too high, so its top is no saddle, and one to no well ends under 0.05 eV below its top. band's_warnings are the program's own codes. estimated_change_at_a_relaxed_volume_eV comes from the pressures and the bulk modulus, and isn't included in any value.", "lab_check": "This missed its check. In 14 cases in glasses of metals alone, changes between guests in the main method's mean activation over the host's own atom were set against those in measured activation energies of diffusion (Hahn et al., 1987; Dörner and Mehrer, 1991; Sharma et al., 1994; Faupel et al., 2003). They were off by a mean of 0.28 eV, or 99% of their measured size, and 3 of the 6 over 0.3 eV had the right sign. No barrier, binding, substitution energy or vacancy's energy was checked by itself.", "known_errors": "Sites differ, and one guest's barriers in one host scatter by a median 60% of their mean. A missed path leaves a barrier too high. Twice as many bowed paths from another seed moved 48 barriers by a mean of 0.000 eV (0.0% of their mean size). Going from the one k-point to the mesh moved 1309 barriers of voids and vacancies by a mean of 0.05 eV (5% of their mean size), and a 3×3×3 mesh then moved 16 voids' barriers by a mean of 0.02 eV (1% of their mean size). VASP's r²SCAN, on the same structures, differed from 23 barriers by a mean of 0.005 eV (0.5% of their mean size). The test of a top's order left 13 voids' barriers unchanged, 12 of them in metallic glasses. Three more, in trial cells of nitrides, gave no comparison, as the repeat found a lower start. No larger cell was tried.", "the_host": {"cells": "3 periodic cells with no surface, chosen from four or five for a low energy and no strong Bragg peak, though so small a cell can be partly ordered or demixed. Learned potentials quenched them from the melt (NEP89, under 1 GPa, at about 1 and 6 K/ps). The learned PET-MAD-S 1.6 annealed each briefly and kept whichever of 530 or more local disturbances, swaps of unlike atoms among them, lowered it, and r²SCAN relaxed it to about zero stress. Such a glass can still settle further, and a deposited film can be more porous, less pure or crystalline.", "atoms_in_a_cell": {"Cu": 50, "Zr": 50}, "in_r²SCAN_without_spin": {"density_g_cm3": 7.39, "one_cell's_rough_bulk_modulus_GPa": 120, "states_at_the_Fermi_level_per_eV_and_atom": 0.82}}, "over_the_hops": {"on_Cu_sites": {"substitution_energy_eV": {"count": 3, "mean": {"r²SCAN": 1.32, "PBEsol": 1.19, "RPBE": 1.15}, "r²SCAN's_range": [0.86], "r²SCAN's_standard_error": 0.24, "methods'_agreement_beyond_0.05_eV": {"on_each_member's_sign": {"agree": 3, "disagree": 0}, "on_each_pair's_order": {"agree": 3, "disagree": 0}}}, "binding_to_the_vacancy_eV": null, "barrier_eV": null, "activation_over_the_host's_own_atom_eV": null}, "on_Zr_sites": {"barrier_eV": {"count": 1, "mean": {"r²SCAN": 0.26, "PBEsol": 0.25, "RPBE": 0.29}, "methods'_agreement_beyond_0.05_eV": {"on_each_member's_sign": {"agree": 1, "disagree": 0}}}}}, "hops": [{"hop": 1, "cell": 1, "between_sites_of": "Cu", "no_barrier": "From both sites the guest relaxed to within 1 Å of one place, so it makes no hop between them.", "no_binding": "The guest's places with and without the vacancy are 1.6 Å apart, so the difference between two sites might count as binding.", "doubts": ["At the start, the guest lies over 1 Å from its place in the hop of the host's own atom."], "substitution_energy_eV": {"r²SCAN": 1.4, "PBEsol": 1.25, "RPBE": 1.23}, "barrier_of_the_host's_own_atom_eV": {"r²SCAN": 0.57, "PBEsol": 0.59, "RPBE": 0.5}, "vacancy's_formation_energy_with_no_guest_eV": {"r²SCAN": 0.63, "PBEsol": 0.57, "RPBE": 0.49}, "in_r²SCAN": {"with_no_vacancy": {"distance_from_the_site_Å": 0.2, "neighbours": {"Cu": {"count": 5, "shortest_Å": 2.61, "mean_Å": 2.81}, "Zr": {"count": 6, "shortest_Å": 2.85, "mean_Å": 2.94}}, "charge_e": 0.45, "volume_Å³": 18.2, "moment_μB": 0.0}, "at_the_start": {"neighbours": {"Cu": {"count": 7, "shortest_Å": 2.63, "mean_Å": 2.97}, "Zr": {"count": 8, "shortest_Å": 2.91, "mean_Å": 3.36}}, "charge_e": null, "moment_μB": 0.2, "cell's_moment_μB": 0.6}}}, {"hop": 2, "cell": 1, "between_sites_of": "Zr", "barrier_eV": {"r²SCAN": 0.26, "PBEsol": 0.25, "RPBE": 0.29}, "end_over_start_eV": {"r²SCAN": -0.03, "PBEsol": 0.03, "RPBE": 0.06}, "vacancy's_formation_energy_with_no_guest_eV": {"r²SCAN": 2.32, "PBEsol": 2.31, "RPBE": 2.01}, "barrier_in_VASP_on_the_same_structures_eV": {"r²SCAN": 0.26}, "log10_of_the_hop's_rate_per_s": {"100 °C": {"r²SCAN": 9.3, "PBEsol": 9.5, "RPBE": 9.0, "spread": 0.5}, "400 °C": {"r²SCAN": 11.2, "PBEsol": 11.3, "RPBE": 11.0, "spread": 0.3}}, "in_r²SCAN": {"at_the_start": {"neighbours": {"Cu": {"count": 8, "shortest_Å": 2.74, "mean_Å": 3.03}, "Zr": {"count": 6, "shortest_Å": 3.11, "mean_Å": 3.26}}, "charge_e": 1.06, "volume_Å³": 18.7, "moment_μB": 0.0, "atoms_near": "Cu -1.31 -2.30 0.71; Cu 0.30 1.88 -1.99; Cu -0.77 1.94 1.90; Cu 0.82 -2.11 1.95; Cu -1.79 2.31 -0.64; Cu 1.94 1.60 1.73; Zr 0.87 -2.73 -1.21; Zr -2.91 0.46 1.05; Zr 2.20 -0.15 -2.26; Zr 2.94 -1.27 0.82; Zr -0.93 -0.44 3.24; Cu -0.49 -1.36 -3.10; Cu 2.59 2.14 -0.75; Zr 0.47 3.43 0.23"}, "at_the_top": {"neighbours": {"Cu": {"count": 6, "shortest_Å": 2.7, "mean_Å": 2.95}, "Zr": {"count": 6, "shortest_Å": 3.02, "mean_Å": 3.47}}, "charge_e": 1.11, "volume_Å³": 19.6, "moment_μB": 0.0, "atoms_near": "Cu -0.38 -2.09 1.66; Cu 1.23 2.26 -0.97; Cu -0.88 2.61 0.34; Cu 0.50 -1.06 -2.56; Zr -2.06 0.72 2.09; Zr 1.76 -2.45 -0.39; Cu -1.66 0.20 -2.74; Zr 3.08 0.22 -1.34; Cu 0.13 2.10 2.71; Cu 1.18 1.10 -3.19"}, "moving_most_across_the_top": "the guest", "at_the_end": {"neighbours": {"Cu": {"count": 8, "shortest_Å": 2.65, "mean_Å": 2.97}, "Zr": {"count": 7, "shortest_Å": 3.22, "mean_Å": 3.44}}, "charge_e": 1.28, "volume_Å³": 17.6, "moment_μB": 0.1, "cell's_moment_μB": 0.8}, "jump_Å": 2.23, "neighbours_left_behind": 7, "other_atoms_that_moved_over_1_Å": [], "band": [[0.0, 0.0], [0.3, 0.03], [0.6, 0.11], [0.9, 0.19], [1.3, 0.23], [1.5, 0.22], [1.9, 0.11], [2.1, 0.05], [2.2, 0.02]], "moved_with_spin": false, "rise_in_the_cell's_pressure_from_start_to_top_GPa": 0.0, "estimated_change_at_a_relaxed_volume_eV": {"barrier": 0.0}}}, {"hop": 3, "cell": 2, "between_sites_of": "Cu", "no_barrier": "Beside this guest, a host atom (Zr) moved into the vacancy, so the guest doesn't make this hop.", "no_binding": "The vacancy didn't stay open beside this guest.", "substitution_energy_eV": {"r²SCAN": 0.86, "PBEsol": 0.75, "RPBE": 0.7}, "barrier_of_the_host's_own_atom_eV": {"PBEsol": 1.83}, "vacancy's_formation_energy_with_no_guest_eV": {"PBEsol": 1.41, "RPBE": 1.33}, "in_r²SCAN": {"with_no_vacancy": {"distance_from_the_site_Å": 0.2, "neighbours": {"Cu": {"count": 3, "shortest_Å": 2.62, "mean_Å": 2.97}, "Zr": {"count": 9, "shortest_Å": 2.8, "mean_Å": 3.03}}, "charge_e": -0.07, "volume_Å³": 21.0, "moment_μB": 0.0, "cell's_moment_μB": 0.7}, "at_the_start": {"neighbours": {"Cu": {"count": 1, "shortest_Å": 2.8, "mean_Å": 2.8}, "Zr": {"count": 9, "shortest_Å": 2.81, "mean_Å": 2.95}}, "charge_e": null, "moment_μB": 0.0, "cell's_moment_μB": 1.6}}}, {"hop": 4, "cell": 3, "between_sites_of": "Cu", "no_barrier": "From both sites the guest relaxed to within 1 Å of one place, so it makes no hop between them.", "no_binding": "The guest's places with and without the vacancy are 1.6 Å apart, so the difference between two sites might count as binding.", "doubts": ["At the start, the guest lies over 1 Å from its place in the hop of the host's own atom."], "substitution_energy_eV": {"PBEsol": 1.59, "RPBE": 1.52}, "barrier_of_the_host's_own_atom_eV": {"r²SCAN": 0.12, "PBEsol": 0.07, "RPBE": 0.08}, "in_r²SCAN": {"with_no_vacancy": {"distance_from_the_site_Å": 0.1, "neighbours": {"Cu": {"count": 4, "shortest_Å": 2.57, "mean_Å": 2.76}, "Zr": {"count": 7, "shortest_Å": 2.69, "mean_Å": 2.98}}, "charge_e": null, "moment_μB": 0.0, "cell's_moment_μB": 1.2}, "at_the_start": {"neighbours": {"Cu": {"count": 5, "shortest_Å": 2.71, "mean_Å": 3.03}, "Zr": {"count": 9, "shortest_Å": 2.91, "mean_Å": 3.26}}, "charge_e": null, "moment_μB": 0.0, "cell's_moment_μB": 0.2, "atoms_near": "Cu 1.17 2.38 0.57; Cu -1.26 2.41 0.81; Zr -2.84 0.39 -0.53; Zr 2.81 -0.32 -0.85; Zr -1.56 -2.47 0.47; Cu 2.40 0.48 1.71; Zr 1.51 -2.38 1.31; Zr -0.59 2.58 -1.89; Zr 0.81 -2.52 -1.96; Cu 1.20 0.04 -3.07; Cu -0.60 -1.59 2.84; Zr -2.22 0.60 2.43; Cu 2.23 1.95 -2.00"}}}], "run_times": ["r²SCAN relaxations and elastic bands in our DFT code, for a hop into a vacancy, 5 runs (99 atoms): 16 to 44 s each on one H100.", "searches for lower electronic states, and single points in r²SCAN, PBEsol and RPBE, in our DFT code, 6 runs (99 to 100 atoms): 63 to 304 s each on one H200.", "a search for paths on the learned potential PET-MAD-S 1.6, 3 runs (99 atoms): 74 to 634 s each on 4 vCPUs (AMD EPYC).", "searches for lower electronic states, and single points in r²SCAN, PBEsol and RPBE, in our DFT code, 7 runs (99 to 100 atoms): 48 to 181 s each on one H100.", "r²SCAN relaxations in our DFT code, of a guest on the host's site, 3 runs (100 atoms): 236 to 390 s each on 8 vCPUs (AMD EPYC 9755).", "r²SCAN relaxations and elastic bands in our DFT code, for a hop into a vacancy, 2 runs (99 atoms): 30 to 34 s each on one H200.", "r²SCAN relaxation of an element's crystal in our DFT code, 2 runs (1 to 2 atoms): 9 to 12 s each on 8 vCPUs (AMD EPYC).", "PBEsol relaxation of an element's crystal in our DFT code, 2 runs (1 to 2 atoms): 7 to 8 s each on 8 vCPUs (AMD EPYC).", "RPBE relaxation of an element's crystal in our DFT code, 2 runs (1 to 2 atoms): 8 to 9 s each on 8 vCPUs (AMD EPYC)."]}